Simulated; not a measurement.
{"formula": "ZrV2", "space_group": "Fd-3m", "property": "a calculation that gave no result", "of": "relaxed structure and ground state", "method": {"name": "AM05", "program": "VASP 6.6.1", "in_general": "The crystal is relaxed with density functional theory in VASP, a plane-wave PAW code, using AM05, a GGA functional, with spin. DFT starts from a learned potential's guess (PET-MAD or PET-OMat) where that lies near the starting structure, and from the starting structure too where the guess goes far. A few collinear magnetic orders are tried wherever a moment survives, and the relaxation keeps the starting symmetry unless such an order lowers it. All this is at 0 K, for perfectly ordered crystals, without zero-point energy, spin–orbit coupling, a Hubbard U or long-range dispersion forces. VASP gives the energies, forces and stresses, and our own optimiser moves the atoms and the cell, with the stress corrected for the finite cutoff."}, "notes": ["Its times may leave out other runs that it had begun."], "structure": {"relaxed_in": null, "starting_structure": "a measured one from the Crystallography Open Database", "before_relaxation": {"space_group": "Fd-3m", "origin_choice": 2, "cell": {"a": 7.439}, "sites": [["Zr", "8a", 0.125, 0.125, 0.125], ["V", "16d", 0.5, 0.5, 0.5]]}}, "notes_on_the_results": {"notes": ["The electrons did not reach self-consistency."]}, "run_times": {"this_calculation": ["VASP, AM05 single point, with its SCF unconverged, 2 runs (6 atoms, 4×4×4 k-mesh, spin-polarised, light settings): 6.6 to 13 min each on 16 vCPUs (AMD EPYC).", "VASP, check of an input that wasn't run, unfinished: 2 s on 16 vCPUs (AMD EPYC).", "Together these used 5.3 vCPU-hours."]}}